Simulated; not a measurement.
{"formula": "CeAg2Ge2", "space_group": "I4/mmm", "property": "electric field gradients and quadrupole couplings", "method": {"name": "r²SCAN", "program": "dft", "known_error": "In our tests on 74 crystals, none a known magnet or with a U, 83 quadrupole couplings lay typically 10% from the measured ones, but small ones can be far off, and in four salts with nearly degenerate d orbitals Fe's Mössbauer splittings were mostly 1.6 to 3 times too large."}, "notes": ["The gradients are for atoms at rest. Vzz is the tensor's principal value of largest size. A coupling is the size of eQVzz/h, for the isotope's tabulated quadrupole moment Q (Stone, IAEA, INDC(NDS)-0833, 2021).", "Spin–orbit coupling is left out, which can move the gradients at and beside Ce. In our tests it moved some heavy elements' by next to nothing, and Bi's in Bi₂Se₃ by over half.", "The gradients are those of the magnetic state, whose order, uneven filling of the orbitals or slight distortion can give a site a gradient or an asymmetry that the structure's symmetry forbids. Where it makes a site's atoms differ, the largest is given. An NQR line leaves out the hyperfine field of that order, which would split it.", "The remaining notes are on the crystal's structure and ground state.", "r²SCAN leaves the 4f electron of trivalent Ce at the Fermi level, which can make an insulator a metal. A partly filled 4f shell has several states in r²SCAN, and a calculation can end in one that is up to 0.1 eV per atom above the lowest.", "r²SCAN can give a metal moments that are too large, or that the real one lacks, and can choose the wrong order."], "caution": "Some of these results are doubtful; see the notes after them.", "structure": {"cell": {"a": 4.308, "c": 11.046}, "sites": [["Ce", "2a", 0, 0, 0], ["Ag", "4d", 0, 0.5, 0.25], ["Ge", "4e", 0, 0, 0.3897]], "relaxed_in": "r²SCAN", "starting_structure": "a measured one from the Crystallography Open Database"}, "values": {"sites": {"Ce": {"Vzz_1e21_V_per_m2": null}, "Ag": {"Vzz_1e21_V_per_m2": -3.48, "asymmetry": 0.0}, "Ge": {"Vzz_1e21_V_per_m2": 6.38, "asymmetry": 0.0, "Vzz_axis": "along c (towards a neighbouring Ge)", "isotope": "73Ge", "quadrupole_coupling_size_MHz": 30.2, "highest_NQR_line_MHz": 5.04}}}, "ground_state": {"method": "r²SCAN", "program": "dft", "energy_above_hull_meV_per_atom": 0, "magnetic_order": "ferromagnetic", "kind_of_order_is_decided_in_this_method": false}, "notes_on_the_results": {"notes": ["In 10²¹ V/m², Vzz comes out as +4.47 (asymmetry 0.00) at Ce. That isn't given as a value, since the f shell may be partly filled, and this calculation can't be relied on for which of its orbitals are filled.", "By Löwdin's projections, Ge's p orbital along the axis of Vzz holds 0.94 electrons, and the two across it 1.15 each on average. These counts move charge from anions to cations, so they compare only between sites with like neighbours, and to about 0.03 electron. In our tests such counts followed large changes of a gradient, but not always those of about 10%.", "At Ag, a coarser mesh of k-points may change the gradient by up to a quarter, or by 0.04 × 10²¹ V/m² where it is small.", "The remaining notes are on the crystal's structure and ground state.", "The magnetic order is undecided, since the lowest states are too close to rank with confidence.", "The magnetic order is in doubt, since the runs that ranked the orders may have filled the orbitals differently.", "An earlier run with moments ended about 35 meV per atom below the ground state that is given, in a state of the electrons that the final runs didn't find again. So the crystal's energy is probably too high by about that, and the differences between its magnetic orders are in doubt."]}, "run_times": {"this_property": ["r²SCAN single point with electric field gradients (5 atoms, 4,000 k-points, spin-polarised): 99 s on 16 vCPUs (AMD EPYC).", "r²SCAN single point with electric field gradients (5 atoms, 1,944 k-points, spin-polarised): 2.4 min on 4 vCPUs (AMD EPYC).", "r²SCAN single point (5 atoms, 864 k-points, spin-polarised): 95 s on 4 vCPUs (AMD EPYC).", "Together these used 42 vCPU-minutes."]}}